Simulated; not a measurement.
{"formula": "CaHg2", "space_group": "P6/mmm", "property": "plasma frequency and Fermi velocity", "method": {"name": "r²SCAN", "program": "The DFT code and BoltzTraP2 26.3.1", "known_error": "In our tests on 28 metals, its plasma frequencies missed the measured ones by 13% in the median and were mostly too high, most of all in the magnets Fe and FeSn, at 1.7 and 2.6 times the measured."}, "notes": ["BoltzTraP2 interpolated the bands from 1330 irreducible k-points. The sums over the Fermi surface are at 300 K, without spin–orbit coupling. The plasma frequency is Drude's, unscreened. All electrons are taken to have one mean free path λ, which isn't calculated. Correlations that make electrons heavier are left out."], "values": {"plasma_frequency_eV": 5.2, "rms_fermi_velocity_1e5_m_per_s": 7.86, "resistivity_times_mean_free_path_1e-16_ohm_m2": 15.9, "lowest_plasma_frequency_eV": 4.77, "highest_plasma_frequency_eV": 5.96, "resistivity_times_mean_free_path_along_best_axis_1e-16_ohm_m2": 13.9, "resistivity_times_mean_free_path_along_worst_axis_1e-16_ohm_m2": 17.2}, "structure": {"cell": {"a": 4.94, "c": 3.576}, "sites": [["Ca", "1a", 0, 0, 0], ["Hg", "2d", "1/3", "2/3", 0.5]], "relaxed_in": "r²SCAN", "starting_structure": "a calculated one from the Materials Project"}, "ground_state": {"method": "r²SCAN", "program": "dft", "energy_above_hull_meV_per_atom": 0, "magnetic_order": "none"}, "notes_on_the_results": {"notes": ["The plasma frequency is 4.77 eV in the ab plane and 5.96 along c, with a root mean square of 5.20.", "The resistivity times λ is 17.2 × 10⁻¹⁶ Ω m² in the ab plane and 13.9 along c, with a harmonic mean of 15.9."]}, "run_times": {"this_property": ["r²SCAN single point with band energies, 6 runs (3 atoms, 704 k-points): from 7 s (bands at 98 k-points) to 15 s (bands at 320 k-points) on 4 vCPUs (Intel Xeon), summing to 64 s.", "r²SCAN single point with band energies (3 atoms, 704 k-points, bands at 1,330 k-points): 9 s on 16 vCPUs (Intel Xeon).", "BoltzTraP2, band interpolation and Boltzmann transport, 4 runs (3 atoms, 4 bands): from 7 s (560 irreducible k-points) to 16 s (1,330 irreducible k-points) on 4 vCPUs (AMD EPYC), summing to 40 s.", "Together these used 9.3 vCPU-minutes."]}}